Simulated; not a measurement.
{"fragment": "CH3C(CH2)N", "formula": "C3H5N", "face": "NiSi(010)", "about": "Part of a network of reactions for the thermal atomic layer deposition of NiSi on itself. The slab was cut from the crystal at rev-vdW-DF2's lattice (a = 5.156, b = 3.364, c = 5.600 Å), and is 6.7 Å thick, with its lowest 40% of atoms held and Ni and Si outermost. In rev-vdW-DF2 its surface energy is 16% above that of the lowest face that was tried, (111), at chemical potentials midway between those of the film's equilibria with its two neighbouring solids. In rev-vdW-DF2's tests of this slab with Cl, CO and an adatom, a finer k-mesh than the energies' moved an energy of adsorption by up to 0.01 eV (0.9%), a wider cell (where the site was the same) by 0.05 eV (3.9%), and more held layers by 0.03 eV (2.3%), where the percentages are of those energies' mean size. Large adsorbates in the wide cell also shift the top atoms sideways, by up to 0.5 Å, which those tests don't cover. ", "method": "Plane-wave PAW DFT. rev-vdW-DF2 made the structures and vibrations, from starts that learned potentials proposed, and r²SCAN+rVV10, optB88-vdW and RPBE are single points on those structures. optB88-vdW is close kin to rev-vdW-DF2, so their agreement shows little, and RPBE has no dispersion, so it binds large fragments too weakly. A star marks what is adsorbed. Each fragment is alone in its cell on a clean face, where a film that grows is crowded and rough. Energies are electronic, with no zero-point energy unless they say so. The slab is Ni40Si40, with its lowest 32 atoms held, in a cell of 1.16 nm² by 25 Å, with a dipole correction. Its k-mesh is 2×2 shifted for structures and 3×3 shifted for energies, which are extrapolated from a Gaussian smearing of 0.2 eV. Each energy had a search for lower electronic states. rev-vdW-DF2's also tested for a magnet, and the other methods have spin only where it found one. Free molecules and solids were relaxed in rev-vdW-DF2 too, in cells and meshes of their own, and each method has one cutoff for them and the slab. Atoms count as bonded within 1.22 times the sum of their covalent radii plus 0.1 Å, and hollows of different stacking aren't told apart. Wavenumbers are with the slab held still, so by the reduced mass the stretch of a bond to one of its atoms is too low, by up to about half where that atom is much the lighter.", "search": "The learned potential PET-MAD relaxed 112 starts, which were made by docking it at random sites. It then tried 64 changes to the lowest. Another learned potential relaxed 144 more starts. DFT relaxed 5 of the proposed structures.", "known_errors": ["Against 9 binding energies of H, O and small molecules on Ru, Rh and Ir, derived from measurements, the mean absolute error was 0.33 eV (29% of the mean size) in rev-vdW-DF2, 0.49 (43%) in r²SCAN+rVV10, 0.33 (29%) in optB88-vdW and 0.29 (25%) in RPBE. In rev-vdW-DF2, all of them were too strong. RPBE's error is mostly that of NH₃ and two alkanes, which it binds too weakly or not at all. In rev-vdW-DF2, 7 differences between them of over 0.2 eV (0.61 on average) were 25% off, and 100% had the right sign. So rev-vdW-DF2 missed our pass mark (0.2 eV and 25%, with differences under 50% off and 85% right in sign). Trends between faces are barely tested. No measured case had a halogen, a precursor or a large ligand, or was on Mo or a compound.", "A random 75 early fragments were searched again, about three times as hard and from another seed. In rev-vdW-DF2 that found a state over 0.1 eV lower (3% of a mean formation energy) in 6 of them, by at most 0.8 eV. The larger ones among them had had about 50 to 65 starts on PET-MAD, where later ones have 112."], "first_starts_that_became_something_else_on_PET-MAD": {"cyclo[C(CH3)CH2N]*": 3}, "formation_energy_eV": {"reaction": "3 CH4(g) + NH3(g) → CH3C(CH2)N* + 5 H2(g)", "rev-vdW-DF2": 1.86, "r²SCAN+rVV10": 2.07, "optB88-vdW": 1.77, "RPBE": 3.25, "range": "1.48 eV, 66% of their mean size (0.30 eV without RPBE)", "signs": "agree"}, "in_rev-vdW-DF2": {"bonded": "C to 1 Si; N to 2 Si", "bonds_to_the_slab_Å": {"C1–Si(s)": [2.0], "N9–Si(s)": [1.84, 2.02]}, "own_bonds_Å": {"C1–H2": 1.1, "C1–H3": 1.1, "C1–C4": 1.49, "C4–C5": 1.5, "C5–H6": 1.1, "C5–H7": 1.1, "C5–H8": 1.1, "C4–N9": 1.32}, "bader_charge_e": -1.48, "bader_charges_e": {"C1": -0.56, "H2": 0.04, "H3": 0.03, "C4": 0.56, "C5": 0.01, "H6": 0.03, "H7": 0.03, "H8": 0.04, "N9": -1.65}, "work_function_eV": {"clean": 5.01, "with_it": 4.29}, "largest_move_of_a_slab_atom_Å": 0.35, "poses_and_their_eV_above_it_on_the_structures_mesh": [["C to 1 Si; N to 2 Si", 0.0], ["C to 1 Si; N to 1 Si", 0.01], ["C to 1 Si; N to 1 Si", 0.07], ["C to 1 Si; N to 1 Ni and 1 Si", 0.33], ["C to 1 Ni; N to 2 Si", 0.43]], "structure_Å": "C1 0.00 0.00 1.85; H2 -1.09 0.20 1.89; H3 0.50 0.51 2.69; C4 0.30 -1.46 1.88; C5 1.33 -1.93 2.86; H6 0.91 -1.83 3.87; H7 1.61 -2.98 2.70; H8 2.23 -1.30 2.82; N9 -0.31 -2.31 1.07; Si(s) 0.64 0.83 0.15; Si(s) 0.50 -3.87 0.09; Si(s) -1.53 -1.65 -0.13"}, "run_times": ["a search for a fragment's poses with the learned potential PET-MAD (89 atoms): 761 s on 16 vCPUs (Intel Xeon).", "relaxations with a learned potential, and not DFT (89 atoms): 27 s on one shared H100.", "rev-vdW-DF2 relaxation of a slab, 6 runs (80 to 89 atoms): 40 to 286 s each on 16 vCPUs (AMD EPYC, Intel Xeon).", "rev-vdW-DF2 single point on a slab, with a search for lower electronic states, 4 runs (80 to 89 atoms): 38 to 720 s each on 16 vCPUs (AMD EPYC, Intel Xeon).", "r²SCAN+rVV10 single point on a slab, with a search for lower electronic states, 2 runs (80 to 89 atoms): 477 to 486 s each on 16 vCPUs (Intel Xeon).", "optB88-vdW single point on a slab, with a search for lower electronic states, 2 runs (80 to 89 atoms): 35 to 52 s each on 16 vCPUs (AMD EPYC).", "RPBE single point on a slab, with a search for lower electronic states, 2 runs (80 to 89 atoms): 28 to 50 s each on 16 vCPUs (AMD EPYC, Intel Xeon).", "rev-vdW-DF2 force constants of an adsorbate by finite differences in the DFT code, 2 runs (89 atoms): 572 to 651 s each on 16 vCPUs (Intel Xeon)."]}